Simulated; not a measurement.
{"formula": "MgMn2Sb4O12", "space_group": "P1", "property": "relaxed structure and formation energy", "method": {"name": "r²SCAN+U (U = 1.7 eV on Mn)", "program": "dft", "known_error": "On oxides and halides with a U in our tests, it missed measured formation enthalpies by 0.03 eV per atom and volumes by 1% on average. Its competing phases and elements may have used any of our builds. Put on one zero, their energies agreed within 0.13 meV per atom in nine of ten, but about one magnetic run in fifty ended in another state."}, "notes": ["The values with spin–orbit coupling rest on a further run, with no atom moved and the spins started along c. All the others leave it out.", "The hull is built from a list of measured and predicted phases of these elements, in the same method. Most of those were relaxed by a learned potential and then loosely by DFT, which in a few left the potential's cell as it was.", "The energies of the metals with a U, and of O₂, F₂ and Cl₂, each have a shift that is fitted to measured formation enthalpies.", "A label such as Mn1 counts that element's sites, in the structure's order.", "The formation energy is relative to hcp Mg, Mn's fitted energy, rhombohedral Sb and O₂'s fitted energy.", "In our tests on oxides, the gap in r²SCAN with a U missed measured ones by 0.5 eV on average, and was about as often too wide as too narrow.", "r²SCAN+U can choose the wrong magnetic order, or give one to a crystal that really has none."], "caution": "Some of these results are doubtful; see the notes after them.", "structure": {"cell": {"a": 6.367, "b": 6.115, "c": 6.918, "alpha": 71.71, "beta": 77.4, "gamma": 87.8}, "sites": [["Mg", "1a", -0.0069, -0.0212, 0.0218], ["Mn", "1a", 0.0669, 0.4149, 0.4944], ["Mn", "1a", 0.5996, 0.2929, 0.8404], ["Sb", "1a", 0.0235, 0.4808, 0.9946], ["Sb", "1a", 0.3272, 0.8578, 0.6644], ["Sb", "1a", 0.4313, 0.7499, 0.1636], ["Sb", "1a", 0.6779, 0.1714, 0.3521], ["O", "1a", 0.0149, 0.8086, 0.8036], ["O", "1a", -0.0007, 0.1691, 0.2211], ["O", "1a", 0.0621, 0.6417, 0.1903], ["O", "1a", 0.2609, 0.7337, 0.4538], ["O", "1a", 0.3512, 0.1792, 0.462], ["O", "1a", 0.3409, 0.5302, 0.8608], ["O", "1a", 0.3467, 0.9951, 0.9], ["O", "1a", 0.6448, 0.0138, 0.1333], ["O", "1a", 0.6387, 0.8637, 0.5613], ["O", "1a", 0.7033, 0.4518, 0.0978], ["O", "1a", 0.7379, 0.3285, 0.534], ["O", "1a", 0.9775, 0.3071, 0.8151]], "relaxed_in": "r²SCAN+U (U = 1.7 eV on Mn)", "before_relaxation": {"source": "a calculated one from the Materials Project", "space_group": "P1", "cell": {"a": 6.17, "b": 6.184, "c": 7.306, "alpha": 73.26, "beta": 74.62, "gamma": 84.27}, "sites": [["Mg", "1a", 0, 0, 0], ["Mn", "1a", 0.0574, 0.4298, 0.5013], ["Mn", "1a", 0.5921, 0.259, 0.8321], ["Sb", "1a", 0.0151, 0.4928, 0.9984], ["Sb", "1a", 0.3352, 0.8433, 0.6599], ["Sb", "1a", 0.427, 0.7602, 0.1638], ["Sb", "1a", 0.6781, 0.1637, 0.3519], ["O", "1a", 0.0013, 0.8096, 0.813], ["O", "1a", 0.0142, 0.1781, 0.1937], ["O", "1a", 0.0664, 0.6484, 0.1875], ["O", "1a", 0.2708, 0.7031, 0.4651], ["O", "1a", 0.3359, 0.163, 0.4689], ["O", "1a", 0.3503, 0.5258, 0.8549], ["O", "1a", 0.3536, 0.9942, 0.87], ["O", "1a", 0.6445, 0.0315, 0.1278], ["O", "1a", 0.6619, 0.8493, 0.5301], ["O", "1a", 0.6765, 0.4738, 0.1471], ["O", "1a", 0.748, 0.2976, 0.5379], ["O", "1a", 0.9502, 0.3326, 0.8206]]}}, "values": {"formation_energy_eV_per_atom": -1.789, "energy_above_hull_meV_per_atom": 130, "band_gap_eV": 1.86, "gap_is_direct": false, "least_direct_gap_eV": 1.98, "density_g_per_cm3": 5.41, "volume_Å3_per_atom": 13.13, "magnetic_order": "ferrimagnetic", "kind_of_order_is_decided_in_this_method": true, "net_moment_μB_per_formula_unit": 0.0, "formation_energy_with_spin_orbit_eV_per_atom": -1.78, "band_gap_with_spin_orbit_eV": 1.87, "dimensions_of_bonding": 3, "is_polar": true, "nearest_neighbours_Å": {"Sb–O": 1.91, "Mg–O": 2.06, "Mn–O": 2.06}, "neighbours": {"Mg": "6 O at 2.06 to 2.22 Å [MgO₆ octahedron, angles 78 to 106°]", "Mn1": "6 O (5 at 2.06 to 2.29 and 1 at 2.86 Å) [distorted MnO₆ trigonal prism]", "Mn2": "6 O at 2.06 to 2.49 Å [distorted MnO₆ trigonal prism]", "Sb1, Sb2 and Sb4": "6 O at 1.91 to 2.08 Å [SbO₆ octahedron, angles 80 to 105°]", "Sb3": "5 O (3 at 2.04 to 2.13 and 2 at 2.42 to 2.54 Å) [1 more O at 2.98 Å]", "O1": "2 Sb at 2.00 and 2.03 Å and 1 Mg at 2.06 Å", "O2": "2 Sb at 2.04 and 2.05 Å, 1 Mg at 2.07 Å and 1 Mn at 2.86 Å", "O3": "2 Sb at 1.97 and 2.42 Å, 1 Mg at 2.11 Å and 1 Mn at 2.13 Å", "O4": "2 Sb at 1.96 and 2.04 Å (131° apart) and 1 Mn at 2.26 Å", "O5 and O6": "2 Sb at 2.01 to 2.06 Å and 1 Mn at 2.16 to 2.29 Å", "O7 and O8": "2 Sb at 2.08 to 2.13 Å, 1 Mg at 2.21 to 2.22 Å and 1 Mn at 2.27 to 2.35 Å", "O9": "2 Sb at 1.95 and 1.97 Å (100° apart)", "O10": "3 Sb (1 at 2.00, 1 at 2.02 and 1 at 2.54 Å, the nearest two 101° apart) and 1 Mn at 2.49 Å", "O11": "1 Sb at 1.91 Å and 2 Mn at 2.06 and 2.12 Å", "O12": "1 Sb at 1.94 Å, 2 Mn at 2.06 and 2.38 Å and 1 Mg at 2.08 Å"}, "shortest_distances_of_other_pairs_Å": {"Sb–Sb": 2.99, "Mg–Sb": 3.03, "Mn–Sb": 3.15, "Mg–Mn": 3.32, "Mn–Mn": 3.33}, "lowest_mixture_of_other_formulas": [{"formula": "MgSb2O6", "space_group": "P4_2/mnm", "share_of_atoms": 0.474, "formation_energy_eV_per_atom": -2.053, "structure_is_from": "the Materials Project"}, {"formula": "MnSb2O4", "space_group": "P4_2/mbc", "share_of_atoms": 0.246, "formation_energy_eV_per_atom": -1.671, "structure_is_from": "the Materials Project"}, {"formula": "MnSb2O6", "space_group": "P321", "share_of_atoms": 0.158, "formation_energy_eV_per_atom": -1.791, "structure_is_from": "the Materials Project"}, {"formula": "Mn3O4", "space_group": "I4_1/amd", "share_of_atoms": 0.123, "formation_energy_eV_per_atom": -2.061}], "energy_above_that_mixture_meV_per_atom": 130}, "notes_on_the_results": {"notes": ["DFT reaches this structure both by itself and after a learned potential has taken the relaxation's first steps. No distortion of lower symmetry was looked for, except any that an order of spins or orbitals brings, so the crystal may be unstable against one.", "The crystal's relaxation moved far from the starting structure.", "Through its 6 O, Mg shares edges with 1 Mn and 5 Sb, and corners with 4 Mn and 1 Sb. Through its 6 O, Mn1 shares edges with 1 Mn and 3 Sb, and corners with 3 Mg and 4 Sb. Through its 6 O, Mn2 shares edges with 1 Mg, 1 Mn and 3 Sb, and corners with 1 Mg and 5 Sb. Through its 5 to 6 O, each Sb shares edges with 1 to 2 Mg, 0 to 2 Mn and 0 to 2 Sb, and corners with 0 to 1 Mg, 1 to 4 Mn and 2 to 6 Sb (Sb–O–Sb 111 to 131°).", "Another structure of this formula, one from the Materials Project in space group P1 too but with its atoms arranged differently, lies 12 meV per atom below the crystal. That structure has a formation energy of −1.800 eV per atom and 12.7 Å³ per atom, and is listed with 19 atoms in its primitive cell. On its own mesh of k-points, that structure's gap is 1.5 eV in r²SCAN+U (a full calculation may find another magnetic order, and a gap that differs by about 1 eV).", "Its opposed Mn moments are equal, as in an antiferromagnet, and it counts as ferrimagnetic only because no symmetry relates their sites.", "Occupations of the d shells' natural orbitals, out of 1 for each spin, with U = 1.7 eV on Mn: Mn1, majority 1.00 × 2, 0.99 × 3 and minority 0.10, 0.05, 0.03 × 2, 0.02; Mn2, majority 1.00 × 3, 0.99 × 2 and minority 0.07, 0.05 × 2, 0.03, 0.02.", "The band gap runs from the top of the valence bands at the zone-boundary point k = (0, 0.5, 0.5) in the spin of the positive moments to the bottom of the conduction bands at Γ in the other. The least direct gap within one spin lies at Γ. Here k is in the reciprocal axes of the conventional cell."]}, "run_times": {"relaxation_and_ground_state": ["The learned potential PET-OMat, first guess at the structure, which DFT may not use (19 atoms): 15 s on 4 vCPUs (AMD EPYC).", "r²SCAN+U single point, 26 runs (spin-polarised): from 9 s (19 atoms, 36 k-points, light settings) to 67 s (38 atoms, 84 k-points) on 16 vCPUs (AMD EPYC), summing to 8.8 min.", "r²SCAN+U relaxation, 3 runs (19 atoms, 36 k-points, spin-polarised): from 16 s (2 steps) to 43 s (12 steps) on 16 vCPUs (AMD EPYC), summing to 1.7 min.", "r²SCAN+U single point with band energies, 3 runs (19 atoms, spin-polarised): from 20 s (36 k-points, bands at 15 k-points) to 75 s (168 k-points, bands at 179 k-points) on 16 vCPUs (AMD EPYC), summing to 2.5 min.", "r²SCAN+U+SOC single point with band energies (19 atoms, 36 k-points, bands at 15 k-points): 53 s on 16 vCPUs (AMD EPYC).", "Together these used 3.7 vCPU-hours."]}}